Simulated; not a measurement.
{"series": "A film of a polar (Pca2₁) fluorite-type crystal (001), 8 cation planes thick, at the polar bulk's lattice, between Ti-ended TiN(111) electrodes, with 1/2 N added for each outermost cation at the top face", "what_changes": "the film", "about": "These values are gathered from the members' own records, and the series may have further members that aren't given here. A pair of members is compared in the methods that have both. The methods disagree on it if two put it in opposite orders, each by more than any stated margin, and it's otherwise too close to tell if one is within that margin. Signs are counted likewise. A percentage is null where the mean size is within the margin. Agreement between methods doesn't show that they're right.", "quantities": [{"quantity": "the electron barrier at the top electrode, with the polarisation pointing towards it, with HSE06's band edges, in eV", "methods_and_checks": ["Each is a shorted, periodic stack at 0 K, relaxed in r²SCAN+rVV10 in VASP from one domain, with interfaces that the learned potential PET-MAD proposed. The other methods are single points on that structure. The electrodes are strained onto the film, by amounts and in cells that can differ between members. An alloy is one ordered arrangement. A stack with an electrode of pure Fe, Co or Ni has collinear spin, and any other has no spin, even if it's magnetic. A barrier is the distance from the Fermi level to the film's band edge, extrapolated to its outermost cations along the straight line of the electrostatic potential at its middle's atoms, whose slope is the field. In a polar (001) fluorite that line is fitted with a tail from each face, which falls to 31% a plane, so its field is the one that the middle would have without the faces' distortions. The values with HSE06's edges are r²SCAN+rVV10's, moved by HSE06's shift of the edge in the film's bulk, so for one bulk their changes are r²SCAN+rVV10's own. These ideal interfaces miss our marks against measured ones, which are rough, oxidised and full of defects. Our 52 barriers with HSE06's edges are a mean of 0.6 eV (28%) off, counting three that we couldn't calculate as wholly wrong, and their changes between electrodes 0.47 eV (94%), with 71% of signs right. In GaN the Fermi level always came out too near the valence band, by up to 1.2 eV. In our own tests, HSE06 in the whole stack differed from its edges alone by a mean of 0.15 eV, and by up to 0.7 (25%). An electrode twice as thick moved two stacks' barriers by up to 0.07 eV (3%), and Quantum ESPRESSO matched VASP's PBEsol barriers to a mean of 0.01 eV (under 1%). Faces of nearly the same energy can have very different barriers, and the search can miss a lower one. Between HfO₂, Hf₀.₅Zr₀.₅O₂ and ZrO₂ on one electrode, beyond the usual shift between those films, 30% of the barriers differed by over 0.25 eV (14% of their mean), and the worst by 2.5 eV, which can reverse the change on switching. So such a difference may come from the face that was found, and not from the film or electrode."], "members": [{"member": "HfO₂", "note": "Its cell has 79 Å², with an electrode strained by up to 1%. The film is reconstructed at the face that the polarisation points towards, which can move a barrier by several tenths of an eV. It has doubts on the k-mesh, spin and a barrier that electrons in the film probably pin.", "HSE06's edges on r²SCAN+rVV10's line-up": 0.98}, {"member": "Hf₀.₅Zr₀.₅O₂", "note": "Its cell has 79 Å², with an electrode strained by up to 1%. The film is reconstructed at the face that the polarisation points towards, which can move a barrier by several tenths of an eV. It has doubts on the k-mesh, spin, carriers that may spill into the film in r²SCAN+rVV10 and a barrier that electrons in the film probably pin.", "HSE06's edges on r²SCAN+rVV10's line-up": 0.67}, {"member": "ZrO₂", "note": "Its cell has 80 Å², with an electrode strained by up to 2%. The film is reconstructed at the face that the polarisation points towards, which can move a barrier by several tenths of an eV. It has doubts on spin, carriers that may spill into the film in r²SCAN+rVV10 and a barrier that electrons in the film probably pin.", "HSE06's edges on r²SCAN+rVV10's line-up": 0.92}]}, {"quantity": "the electron barrier at the top electrode, with the polarisation pointing towards it, in eV", "methods_and_checks": ["Each is a shorted, periodic stack at 0 K, relaxed in r²SCAN+rVV10 in VASP from one domain, with interfaces that the learned potential PET-MAD proposed. The other methods are single points on that structure. The electrodes are strained onto the film, by amounts and in cells that can differ between members. An alloy is one ordered arrangement. A stack with an electrode of pure Fe, Co or Ni has collinear spin, and any other has no spin, even if it's magnetic. A barrier is the distance from the Fermi level to the film's band edge, extrapolated to its outermost cations along the straight line of the electrostatic potential at its middle's atoms, whose slope is the field. In a polar (001) fluorite that line is fitted with a tail from each face, which falls to 31% a plane, so its field is the one that the middle would have without the faces' distortions. These ideal interfaces miss our marks against measured ones, which are rough, oxidised and full of defects. Our 52 barriers with HSE06's edges are a mean of 0.6 eV (28%) off, counting three that we couldn't calculate as wholly wrong, and their changes between electrodes 0.47 eV (94%), with 71% of signs right. In GaN the Fermi level always came out too near the valence band, by up to 1.2 eV. In our own tests, HSE06 in the whole stack differed from its edges alone by a mean of 0.15 eV, and by up to 0.7 (25%). An electrode twice as thick moved two stacks' barriers by up to 0.07 eV (3%), and Quantum ESPRESSO matched VASP's PBEsol barriers to a mean of 0.01 eV (under 1%). Faces of nearly the same energy can have very different barriers, and the search can miss a lower one. Between HfO₂, Hf₀.₅Zr₀.₅O₂ and ZrO₂ on one electrode, beyond the usual shift between those films, 30% of the barriers differed by over 0.25 eV (14% of their mean), and the worst by 2.5 eV, which can reverse the change on switching. So such a difference may come from the face that was found, and not from the film or electrode."], "members": [{"member": "HfO₂", "note": "Its cell has 79 Å², with an electrode strained by up to 1%. The film is reconstructed at the face that the polarisation points towards, which can move a barrier by several tenths of an eV. It has doubts on the k-mesh, spin and a barrier that electrons in the film probably pin.", "r²SCAN+rVV10": 0.56, "PBEsol": 0.51, "LDA": 0.48, "RPBE": 0.55, "TASK": 0.76}, {"member": "Hf₀.₅Zr₀.₅O₂", "note": "Its cell has 79 Å², with an electrode strained by up to 1%. The film is reconstructed at the face that the polarisation points towards, which can move a barrier by several tenths of an eV. It has doubts on the k-mesh, spin, carriers that may spill into the film in r²SCAN+rVV10 and a barrier that electrons in the film probably pin.", "r²SCAN+rVV10": 0.25, "PBEsol": 0.24, "LDA": 0.23, "RPBE": 0.22, "TASK": 0.22}, {"member": "ZrO₂", "note": "Its cell has 80 Å², with an electrode strained by up to 2%. The film is reconstructed at the face that the polarisation points towards, which can move a barrier by several tenths of an eV. It has doubts on spin, carriers that may spill into the film in r²SCAN+rVV10 and a barrier that electrons in the film probably pin.", "r²SCAN+rVV10": 0.51, "PBEsol": 0.42, "LDA": 0.4, "RPBE": 0.44, "TASK": 0.66}], "agreement": {"margin": 0.05, "all methods": {"on_each_member's_sign": {"agree": 3, "disagree": 0}, "on_each_pair's_order": {"agree": 2, "disagree": 0, "too_close_to_tell": 1}}, "PBEsol against r²SCAN+rVV10": {"on_each_member's_sign": {"agree": 3, "disagree": 0}, "on_each_pair's_order": {"agree": 2, "disagree": 0, "too_close_to_tell": 1}, "mean_difference": -0.05, "mean_absolute_difference_as_percent_of_the_mean_size": 11.4, "mean_absolute_difference_in_changes_between_members_as_percent_of_their_mean_size": 25.8}, "LDA against r²SCAN+rVV10": {"on_each_member's_sign": {"agree": 3, "disagree": 0}, "on_each_pair's_order": {"agree": 2, "disagree": 0, "too_close_to_tell": 1}, "mean_difference": -0.07, "mean_absolute_difference_as_percent_of_the_mean_size": 15.9, "mean_absolute_difference_in_changes_between_members_as_percent_of_their_mean_size": 29.0}, "RPBE against r²SCAN+rVV10": {"on_each_member's_sign": {"agree": 3, "disagree": 0}, "on_each_pair's_order": {"agree": 2, "disagree": 0, "too_close_to_tell": 1}, "mean_difference": -0.0367, "mean_absolute_difference_as_percent_of_the_mean_size": 8.3, "mean_absolute_difference_in_changes_between_members_as_percent_of_their_mean_size": 19.4}, "TASK against r²SCAN+rVV10": {"on_each_member's_sign": {"agree": 3, "disagree": 0}, "on_each_pair's_order": {"agree": 2, "disagree": 0, "too_close_to_tell": 1}, "mean_difference": 0.107, "mean_absolute_difference_as_percent_of_the_mean_size": 28.8, "mean_absolute_difference_in_changes_between_members_as_percent_of_their_mean_size": 74.2}}}, {"quantity": "the electron barrier at the top electrode, with the polarisation pointing away from it, with HSE06's band edges, in eV", "methods_and_checks": ["Each is a shorted, periodic stack at 0 K, relaxed in r²SCAN+rVV10 in VASP from one domain, with interfaces that the learned potential PET-MAD proposed. The other methods are single points on that structure. The electrodes are strained onto the film, by amounts and in cells that can differ between members. An alloy is one ordered arrangement. A stack with an electrode of pure Fe, Co or Ni has collinear spin, and any other has no spin, even if it's magnetic. A barrier is the distance from the Fermi level to the film's band edge, extrapolated to its outermost cations along the straight line of the electrostatic potential at its middle's atoms, whose slope is the field. In a polar (001) fluorite that line is fitted with a tail from each face, which falls to 31% a plane, so its field is the one that the middle would have without the faces' distortions. The values with HSE06's edges are r²SCAN+rVV10's, moved by HSE06's shift of the edge in the film's bulk, so for one bulk their changes are r²SCAN+rVV10's own. These ideal interfaces miss our marks against measured ones, which are rough, oxidised and full of defects. Our 52 barriers with HSE06's edges are a mean of 0.6 eV (28%) off, counting three that we couldn't calculate as wholly wrong, and their changes between electrodes 0.47 eV (94%), with 71% of signs right. In GaN the Fermi level always came out too near the valence band, by up to 1.2 eV. In our own tests, HSE06 in the whole stack differed from its edges alone by a mean of 0.15 eV, and by up to 0.7 (25%). An electrode twice as thick moved two stacks' barriers by up to 0.07 eV (3%), and Quantum ESPRESSO matched VASP's PBEsol barriers to a mean of 0.01 eV (under 1%). Faces of nearly the same energy can have very different barriers, and the search can miss a lower one. Between HfO₂, Hf₀.₅Zr₀.₅O₂ and ZrO₂ on one electrode, beyond the usual shift between those films, 30% of the barriers differed by over 0.25 eV (14% of their mean), and the worst by 2.5 eV, which can reverse the change on switching. So such a difference may come from the face that was found, and not from the film or electrode."], "members": [{"member": "HfO₂", "note": "Its cell has 79 Å², with an electrode strained by up to 1%. The film is reconstructed at the face that the polarisation points towards, which can move a barrier by several tenths of an eV. It has doubts on the k-mesh, spin and a barrier that electrons in the film probably pin.", "HSE06's edges on r²SCAN+rVV10's line-up": 1.93}, {"member": "Hf₀.₅Zr₀.₅O₂", "note": "Its cell has 79 Å², with an electrode strained by up to 1%. The film is reconstructed at the face that the polarisation points towards, which can move a barrier by several tenths of an eV. It has doubts on the k-mesh, spin, carriers that may spill into the film in r²SCAN+rVV10 and a barrier that electrons in the film probably pin.", "HSE06's edges on r²SCAN+rVV10's line-up": 1.61}, {"member": "ZrO₂", "note": "Its cell has 80 Å², with an electrode strained by up to 2%. The film is reconstructed at the face that the polarisation points towards, which can move a barrier by several tenths of an eV. It has doubts on spin, carriers that may spill into the film in r²SCAN+rVV10 and a barrier that electrons in the film probably pin.", "HSE06's edges on r²SCAN+rVV10's line-up": 1.34}]}, {"quantity": "the electron barrier at the top electrode, with the polarisation pointing away from it, in eV", "methods_and_checks": ["Each is a shorted, periodic stack at 0 K, relaxed in r²SCAN+rVV10 in VASP from one domain, with interfaces that the learned potential PET-MAD proposed. The other methods are single points on that structure. The electrodes are strained onto the film, by amounts and in cells that can differ between members. An alloy is one ordered arrangement. A stack with an electrode of pure Fe, Co or Ni has collinear spin, and any other has no spin, even if it's magnetic. A barrier is the distance from the Fermi level to the film's band edge, extrapolated to its outermost cations along the straight line of the electrostatic potential at its middle's atoms, whose slope is the field. In a polar (001) fluorite that line is fitted with a tail from each face, which falls to 31% a plane, so its field is the one that the middle would have without the faces' distortions. These ideal interfaces miss our marks against measured ones, which are rough, oxidised and full of defects. Our 52 barriers with HSE06's edges are a mean of 0.6 eV (28%) off, counting three that we couldn't calculate as wholly wrong, and their changes between electrodes 0.47 eV (94%), with 71% of signs right. In GaN the Fermi level always came out too near the valence band, by up to 1.2 eV. In our own tests, HSE06 in the whole stack differed from its edges alone by a mean of 0.15 eV, and by up to 0.7 (25%). An electrode twice as thick moved two stacks' barriers by up to 0.07 eV (3%), and Quantum ESPRESSO matched VASP's PBEsol barriers to a mean of 0.01 eV (under 1%). Faces of nearly the same energy can have very different barriers, and the search can miss a lower one. Between HfO₂, Hf₀.₅Zr₀.₅O₂ and ZrO₂ on one electrode, beyond the usual shift between those films, 30% of the barriers differed by over 0.25 eV (14% of their mean), and the worst by 2.5 eV, which can reverse the change on switching. So such a difference may come from the face that was found, and not from the film or electrode."], "members": [{"member": "HfO₂", "note": "Its cell has 79 Å², with an electrode strained by up to 1%. The film is reconstructed at the face that the polarisation points towards, which can move a barrier by several tenths of an eV. It has doubts on the k-mesh, spin and a barrier that electrons in the film probably pin.", "r²SCAN+rVV10": 1.51, "PBEsol": 1.34, "LDA": 1.3, "RPBE": 1.44, "TASK": 1.91}, {"member": "Hf₀.₅Zr₀.₅O₂", "note": "Its cell has 79 Å², with an electrode strained by up to 1%. The film is reconstructed at the face that the polarisation points towards, which can move a barrier by several tenths of an eV. It has doubts on the k-mesh, spin, carriers that may spill into the film in r²SCAN+rVV10 and a barrier that electrons in the film probably pin.", "r²SCAN+rVV10": 1.19, "PBEsol": 1.04, "LDA": 1.03, "RPBE": 1.08, "TASK": 1.42}, {"member": "ZrO₂", "note": "Its cell has 80 Å², with an electrode strained by up to 2%. The film is reconstructed at the face that the polarisation points towards, which can move a barrier by several tenths of an eV. It has doubts on spin, carriers that may spill into the film in r²SCAN+rVV10 and a barrier that electrons in the film probably pin.", "r²SCAN+rVV10": 0.93, "PBEsol": 0.8, "LDA": 0.78, "RPBE": 0.82, "TASK": 1.12}], "agreement": {"margin": 0.05, "all methods": {"on_each_member's_sign": {"agree": 3, "disagree": 0}, "on_each_pair's_order": {"agree": 3, "disagree": 0}}, "PBEsol against r²SCAN+rVV10": {"on_each_member's_sign": {"agree": 3, "disagree": 0}, "on_each_pair's_order": {"agree": 3, "disagree": 0}, "mean_difference": -0.15, "mean_absolute_difference_as_percent_of_the_mean_size": 12.4, "mean_absolute_difference_in_changes_between_members_as_percent_of_their_mean_size": 6.9}, "LDA against r²SCAN+rVV10": {"on_each_member's_sign": {"agree": 3, "disagree": 0}, "on_each_pair's_order": {"agree": 3, "disagree": 0}, "mean_difference": -0.173, "mean_absolute_difference_as_percent_of_the_mean_size": 14.3, "mean_absolute_difference_in_changes_between_members_as_percent_of_their_mean_size": 10.3}, "RPBE against r²SCAN+rVV10": {"on_each_member's_sign": {"agree": 3, "disagree": 0}, "on_each_pair's_order": {"agree": 3, "disagree": 0}, "mean_difference": -0.0967, "mean_absolute_difference_as_percent_of_the_mean_size": 8.0, "mean_absolute_difference_in_changes_between_members_as_percent_of_their_mean_size": 6.9}, "TASK against r²SCAN+rVV10": {"on_each_member's_sign": {"agree": 3, "disagree": 0}, "on_each_pair's_order": {"agree": 3, "disagree": 0}, "mean_difference": 0.273, "mean_absolute_difference_as_percent_of_the_mean_size": 22.6, "mean_absolute_difference_in_changes_between_members_as_percent_of_their_mean_size": 36.2}}}, {"quantity": "the upward polarisation in the film's middle, as a share of the bulk's at the same strain, after relaxing from the upward state", "methods_and_checks": ["Each is a shorted, periodic stack at 0 K, relaxed in r²SCAN+rVV10 in VASP from one domain, with interfaces that the learned potential PET-MAD proposed. The other methods are single points on that structure. The electrodes are strained onto the film, by amounts and in cells that can differ between members. An alloy is one ordered arrangement. A stack with an electrode of pure Fe, Co or Ni has collinear spin, and any other has no spin, even if it's magnetic. The barriers' changes on switching also miss our mark. Eight are a mean of 0.7 eV (130%) from measured ones, which is worse than guessing no change. SrRuO₃'s screening length on BaTiO₃ is 2.1 and 3.4 times two measured ones. An electrode twice as thick moved two stacks' changes by 0.05 eV (14 and 10%). Faces of nearly the same energy can have very different barriers, and the search can miss a lower one. Between HfO₂, Hf₀.₅Zr₀.₅O₂ and ZrO₂ on one electrode, beyond the usual shift between those films, 30% of the barriers differed by over 0.25 eV (14% of their mean), and the worst by 2.5 eV, which can reverse the change on switching. So such a difference may come from the face that was found, and not from the film or electrode."], "members": [{"member": "HfO₂", "note": "Its cell has 79 Å², with an electrode strained by up to 1%. The film is reconstructed at the face that the polarisation points towards, which can move a barrier by several tenths of an eV. It has doubts on the k-mesh, spin and a barrier that electrons in the film probably pin.", "r²SCAN+rVV10": 0.91}, {"member": "Hf₀.₅Zr₀.₅O₂", "note": "Its cell has 79 Å², with an electrode strained by up to 1%. The film is reconstructed at the face that the polarisation points towards, which can move a barrier by several tenths of an eV. It has doubts on the k-mesh, spin, carriers that may spill into the film in r²SCAN+rVV10 and a barrier that electrons in the film probably pin.", "r²SCAN+rVV10": 0.89}, {"member": "ZrO₂", "note": "Its cell has 80 Å², with an electrode strained by up to 2%. The film is reconstructed at the face that the polarisation points towards, which can move a barrier by several tenths of an eV. It has doubts on spin, carriers that may spill into the film in r²SCAN+rVV10 and a barrier that electrons in the film probably pin.", "r²SCAN+rVV10": 0.9}]}, {"quantity": "the downward polarisation in the film's middle, as a share of the bulk's at the same strain, after relaxing from the downward state", "methods_and_checks": ["Each is a shorted, periodic stack at 0 K, relaxed in r²SCAN+rVV10 in VASP from one domain, with interfaces that the learned potential PET-MAD proposed. The other methods are single points on that structure. The electrodes are strained onto the film, by amounts and in cells that can differ between members. An alloy is one ordered arrangement. A stack with an electrode of pure Fe, Co or Ni has collinear spin, and any other has no spin, even if it's magnetic. The barriers' changes on switching also miss our mark. Eight are a mean of 0.7 eV (130%) from measured ones, which is worse than guessing no change. SrRuO₃'s screening length on BaTiO₃ is 2.1 and 3.4 times two measured ones. An electrode twice as thick moved two stacks' changes by 0.05 eV (14 and 10%). Faces of nearly the same energy can have very different barriers, and the search can miss a lower one. Between HfO₂, Hf₀.₅Zr₀.₅O₂ and ZrO₂ on one electrode, beyond the usual shift between those films, 30% of the barriers differed by over 0.25 eV (14% of their mean), and the worst by 2.5 eV, which can reverse the change on switching. So such a difference may come from the face that was found, and not from the film or electrode."], "members": [{"member": "HfO₂", "note": "Its cell has 79 Å², with an electrode strained by up to 1%. The film is reconstructed at the face that the polarisation points towards, which can move a barrier by several tenths of an eV. It has doubts on the k-mesh, spin and a barrier that electrons in the film probably pin.", "r²SCAN+rVV10": 0.96}, {"member": "Hf₀.₅Zr₀.₅O₂", "note": "Its cell has 79 Å², with an electrode strained by up to 1%. The film is reconstructed at the face that the polarisation points towards, which can move a barrier by several tenths of an eV. It has doubts on the k-mesh, spin, carriers that may spill into the film in r²SCAN+rVV10 and a barrier that electrons in the film probably pin.", "r²SCAN+rVV10": 0.85}, {"member": "ZrO₂", "note": "Its cell has 80 Å², with an electrode strained by up to 2%. The film is reconstructed at the face that the polarisation points towards, which can move a barrier by several tenths of an eV. It has doubts on spin, carriers that may spill into the film in r²SCAN+rVV10 and a barrier that electrons in the film probably pin.", "r²SCAN+rVV10": 0.83}]}, {"quantity": "the top electrode's electron barrier with the polarisation pointing away from it, less that with it pointing towards it, in eV", "methods_and_checks": ["Each is a shorted, periodic stack at 0 K, relaxed in r²SCAN+rVV10 in VASP from one domain, with interfaces that the learned potential PET-MAD proposed. The other methods are single points on that structure. The electrodes are strained onto the film, by amounts and in cells that can differ between members. An alloy is one ordered arrangement. A stack with an electrode of pure Fe, Co or Ni has collinear spin, and any other has no spin, even if it's magnetic. A barrier is the distance from the Fermi level to the film's band edge, extrapolated to its outermost cations along the straight line of the electrostatic potential at its middle's atoms, whose slope is the field. In a polar (001) fluorite that line is fitted with a tail from each face, which falls to 31% a plane, so its field is the one that the middle would have without the faces' distortions. A cubic electrode on a perovskite starts from one registry in both polarities, and otherwise each polarity has its own lowest interfaces. A change in their bonding can outweigh the imperfect screening, and reverse the sign. The barriers' changes on switching also miss our mark. Eight are a mean of 0.7 eV (130%) from measured ones, which is worse than guessing no change. SrRuO₃'s screening length on BaTiO₃ is 2.1 and 3.4 times two measured ones. An electrode twice as thick moved two stacks' changes by 0.05 eV (14 and 10%). Faces of nearly the same energy can have very different barriers, and the search can miss a lower one. Between HfO₂, Hf₀.₅Zr₀.₅O₂ and ZrO₂ on one electrode, beyond the usual shift between those films, 30% of the barriers differed by over 0.25 eV (14% of their mean), and the worst by 2.5 eV, which can reverse the change on switching. So such a difference may come from the face that was found, and not from the film or electrode."], "members": [{"member": "HfO₂", "note": "Its cell has 79 Å², with an electrode strained by up to 1%. The film is reconstructed at the face that the polarisation points towards, which can move a barrier by several tenths of an eV. It has doubts on the k-mesh, spin and a barrier that electrons in the film probably pin.", "r²SCAN+rVV10": 0.95, "PBEsol": 0.83, "LDA": 0.82, "RPBE": 0.89, "TASK": 1.15}, {"member": "Hf₀.₅Zr₀.₅O₂", "note": "Its cell has 79 Å², with an electrode strained by up to 1%. The film is reconstructed at the face that the polarisation points towards, which can move a barrier by several tenths of an eV. It has doubts on the k-mesh, spin, carriers that may spill into the film in r²SCAN+rVV10 and a barrier that electrons in the film probably pin.", "r²SCAN+rVV10": 0.94, "PBEsol": 0.8, "LDA": 0.8, "RPBE": 0.86, "TASK": 1.2}, {"member": "ZrO₂", "note": "Its cell has 80 Å², with an electrode strained by up to 2%. The film is reconstructed at the face that the polarisation points towards, which can move a barrier by several tenths of an eV. It has doubts on spin, carriers that may spill into the film in r²SCAN+rVV10 and a barrier that electrons in the film probably pin.", "r²SCAN+rVV10": 0.41, "PBEsol": 0.38, "LDA": 0.38, "RPBE": 0.38, "TASK": 0.47}], "agreement": {"margin": 0.05, "all methods": {"on_each_member's_sign": {"agree": 3, "disagree": 0}, "on_each_pair's_order": {"agree": 2, "disagree": 0, "too_close_to_tell": 1}}, "PBEsol against r²SCAN+rVV10": {"on_each_member's_sign": {"agree": 3, "disagree": 0}, "on_each_pair's_order": {"agree": 2, "disagree": 0, "too_close_to_tell": 1}, "mean_difference": -0.0967, "mean_absolute_difference_as_percent_of_the_mean_size": 12.6, "mean_absolute_difference_in_changes_between_members_as_percent_of_their_mean_size": 20.4}, "LDA against r²SCAN+rVV10": {"on_each_member's_sign": {"agree": 3, "disagree": 0}, "on_each_pair's_order": {"agree": 2, "disagree": 0, "too_close_to_tell": 1}, "mean_difference": -0.1, "mean_absolute_difference_as_percent_of_the_mean_size": 13.0, "mean_absolute_difference_in_changes_between_members_as_percent_of_their_mean_size": 20.4}, "RPBE against r²SCAN+rVV10": {"on_each_member's_sign": {"agree": 3, "disagree": 0}, "on_each_pair's_order": {"agree": 2, "disagree": 0, "too_close_to_tell": 1}, "mean_difference": -0.0567, "mean_absolute_difference_as_percent_of_the_mean_size": 7.4, "mean_absolute_difference_in_changes_between_members_as_percent_of_their_mean_size": 9.3}, "TASK against r²SCAN+rVV10": {"on_each_member's_sign": {"agree": 3, "disagree": 0}, "on_each_pair's_order": {"agree": 2, "disagree": 0, "too_close_to_tell": 1}, "mean_difference": 0.173, "mean_absolute_difference_as_percent_of_the_mean_size": 22.6, "mean_absolute_difference_in_changes_between_members_as_percent_of_their_mean_size": 37.0}}}, {"quantity": "the top electrode's effective screening length, in Å", "methods_and_checks": ["Each is a shorted, periodic stack at 0 K, relaxed in r²SCAN+rVV10 in VASP from one domain, with interfaces that the learned potential PET-MAD proposed. The other methods are single points on that structure. The electrodes are strained onto the film, by amounts and in cells that can differ between members. An alloy is one ordered arrangement. A stack with an electrode of pure Fe, Co or Ni has collinear spin, and any other has no spin, even if it's magnetic. A barrier is the distance from the Fermi level to the film's band edge, extrapolated to its outermost cations along the straight line of the electrostatic potential at its middle's atoms, whose slope is the field. In a polar (001) fluorite that line is fitted with a tail from each face, which falls to 31% a plane, so its field is the one that the middle would have without the faces' distortions. The effective screening length is ε₀ times the barrier's change on switching, over the displacement field's. A cubic electrode on a perovskite starts from one registry in both polarities, and otherwise each polarity has its own lowest interfaces. A change in their bonding can outweigh the imperfect screening, and reverse the sign. The barriers' changes on switching also miss our mark. Eight are a mean of 0.7 eV (130%) from measured ones, which is worse than guessing no change. SrRuO₃'s screening length on BaTiO₃ is 2.1 and 3.4 times two measured ones. An electrode twice as thick moved two stacks' changes by 0.05 eV (14 and 10%). Faces of nearly the same energy can have very different barriers, and the search can miss a lower one. Between HfO₂, Hf₀.₅Zr₀.₅O₂ and ZrO₂ on one electrode, beyond the usual shift between those films, 30% of the barriers differed by over 0.25 eV (14% of their mean), and the worst by 2.5 eV, which can reverse the change on switching. So such a difference may come from the face that was found, and not from the film or electrode."], "members": [{"member": "HfO₂", "note": "Its cell has 79 Å², with an electrode strained by up to 1%. The film is reconstructed at the face that the polarisation points towards, which can move a barrier by several tenths of an eV. It has doubts on the k-mesh, spin and a barrier that electrons in the film probably pin.", "r²SCAN+rVV10": 0.084}, {"member": "Hf₀.₅Zr₀.₅O₂", "note": "Its cell has 79 Å², with an electrode strained by up to 1%. The film is reconstructed at the face that the polarisation points towards, which can move a barrier by several tenths of an eV. It has doubts on the k-mesh, spin, carriers that may spill into the film in r²SCAN+rVV10 and a barrier that electrons in the film probably pin.", "r²SCAN+rVV10": 0.091}, {"member": "ZrO₂", "note": "Its cell has 80 Å², with an electrode strained by up to 2%. The film is reconstructed at the face that the polarisation points towards, which can move a barrier by several tenths of an eV. It has doubts on spin, carriers that may spill into the film in r²SCAN+rVV10 and a barrier that electrons in the film probably pin.", "r²SCAN+rVV10": 0.04}]}, {"quantity": "the built-in voltage, as the top's electron barrier less the bottom's at no displacement field, in V", "methods_and_checks": ["Each is a shorted, periodic stack at 0 K, relaxed in r²SCAN+rVV10 in VASP from one domain, with interfaces that the learned potential PET-MAD proposed. The other methods are single points on that structure. The electrodes are strained onto the film, by amounts and in cells that can differ between members. An alloy is one ordered arrangement. A stack with an electrode of pure Fe, Co or Ni has collinear spin, and any other has no spin, even if it's magnetic. A barrier is the distance from the Fermi level to the film's band edge, extrapolated to its outermost cations along the straight line of the electrostatic potential at its middle's atoms, whose slope is the field. In a polar (001) fluorite that line is fitted with a tail from each face, which falls to 31% a plane, so its field is the one that the middle would have without the faces' distortions. The four built-in voltages that we checked against measurements were a mean of 1.3 V (about 190%) off, and two had the wrong sign. Faces of nearly the same energy can have very different barriers, and the search can miss a lower one. Between HfO₂, Hf₀.₅Zr₀.₅O₂ and ZrO₂ on one electrode, beyond the usual shift between those films, 30% of the barriers differed by over 0.25 eV (14% of their mean), and the worst by 2.5 eV, which can reverse the change on switching. So such a difference may come from the face that was found, and not from the film or electrode."], "members": [{"member": "HfO₂", "note": "Its cell has 79 Å², with an electrode strained by up to 1%. The film is reconstructed at the face that the polarisation points towards, which can move a barrier by several tenths of an eV. It has doubts on the k-mesh, spin and a barrier that electrons in the film probably pin.", "r²SCAN+rVV10": -0.13, "PBEsol": -0.06, "LDA": -0.05, "RPBE": -0.09, "TASK": -0.2}, {"member": "Hf₀.₅Zr₀.₅O₂", "note": "Its cell has 79 Å², with an electrode strained by up to 1%. The film is reconstructed at the face that the polarisation points towards, which can move a barrier by several tenths of an eV. It has doubts on the k-mesh, spin, carriers that may spill into the film in r²SCAN+rVV10 and a barrier that electrons in the film probably pin.", "r²SCAN+rVV10": 0.13, "PBEsol": 0.17, "LDA": 0.17, "RPBE": 0.14, "TASK": 0.07}, {"member": "ZrO₂", "note": "Its cell has 80 Å², with an electrode strained by up to 2%. The film is reconstructed at the face that the polarisation points towards, which can move a barrier by several tenths of an eV. It has doubts on spin, carriers that may spill into the film in r²SCAN+rVV10 and a barrier that electrons in the film probably pin.", "r²SCAN+rVV10": 0.16, "PBEsol": 0.11, "LDA": 0.11, "RPBE": 0.14, "TASK": 0.28}], "agreement": {"margin": 0.05, "all methods": {"on_each_member's_sign": {"agree": 2, "disagree": 0, "too_close_to_tell": 1}, "on_each_pair's_order": {"agree": 2, "disagree": 1}}, "PBEsol against r²SCAN+rVV10": {"on_each_member's_sign": {"agree": 3, "disagree": 0}, "on_each_pair's_order": {"agree": 2, "disagree": 0, "too_close_to_tell": 1}, "mean_difference": 0.02, "mean_absolute_difference_as_percent_of_the_mean_size": 38.1, "mean_absolute_difference_in_changes_between_members_as_percent_of_their_mean_size": 41.4}, "LDA against r²SCAN+rVV10": {"on_each_member's_sign": {"agree": 2, "disagree": 0, "too_close_to_tell": 1}, "on_each_pair's_order": {"agree": 2, "disagree": 0, "too_close_to_tell": 1}, "mean_difference": 0.0233, "mean_absolute_difference_as_percent_of_the_mean_size": 40.5, "mean_absolute_difference_in_changes_between_members_as_percent_of_their_mean_size": 44.8}, "RPBE against r²SCAN+rVV10": {"on_each_member's_sign": {"agree": 3, "disagree": 0}, "on_each_pair's_order": {"agree": 2, "disagree": 0, "too_close_to_tell": 1}, "mean_difference": 0.01, "mean_absolute_difference_as_percent_of_the_mean_size": 16.7, "mean_absolute_difference_in_changes_between_members_as_percent_of_their_mean_size": 20.7}, "TASK against r²SCAN+rVV10": {"on_each_member's_sign": {"agree": 3, "disagree": 0}, "on_each_pair's_order": {"agree": 2, "disagree": 0, "too_close_to_tell": 1}, "mean_difference": -0.00333, "mean_absolute_difference_as_percent_of_the_mean_size": 59.5, "mean_absolute_difference_in_changes_between_members_as_percent_of_their_mean_size": 65.5}}}, {"quantity": "the energy polarised upwards less downwards, in J/m²", "methods_and_checks": ["Each is a shorted, periodic stack at 0 K, relaxed in r²SCAN+rVV10 in VASP from one domain, with interfaces that the learned potential PET-MAD proposed. The other methods are single points on that structure. The electrodes are strained onto the film, by amounts and in cells that can differ between members. An alloy is one ordered arrangement. A stack with an electrode of pure Fe, Co or Ni has collinear spin, and any other has no spin, even if it's magnetic. These energies have no measured values to be checked against. Faces of nearly the same energy can have very different barriers, and the search can miss a lower one. Between HfO₂, Hf₀.₅Zr₀.₅O₂ and ZrO₂ on one electrode, beyond the usual shift between those films, 30% of the barriers differed by over 0.25 eV (14% of their mean), and the worst by 2.5 eV, which can reverse the change on switching. So such a difference may come from the face that was found, and not from the film or electrode."], "members": [{"member": "HfO₂", "note": "Its cell has 79 Å², with an electrode strained by up to 1%. The film is reconstructed at the face that the polarisation points towards, which can move a barrier by several tenths of an eV. It has doubts on the k-mesh, spin and a barrier that electrons in the film probably pin.", "r²SCAN+rVV10": -0.08, "PBEsol": -0.16, "LDA": -0.24, "RPBE": -0.04}, {"member": "Hf₀.₅Zr₀.₅O₂", "note": "Its cell has 79 Å², with an electrode strained by up to 1%. The film is reconstructed at the face that the polarisation points towards, which can move a barrier by several tenths of an eV. It has doubts on the k-mesh, spin, carriers that may spill into the film in r²SCAN+rVV10 and a barrier that electrons in the film probably pin.", "r²SCAN+rVV10": 0.03, "PBEsol": 0.0, "LDA": 0.0, "RPBE": -0.03}, {"member": "ZrO₂", "note": "Its cell has 80 Å², with an electrode strained by up to 2%. The film is reconstructed at the face that the polarisation points towards, which can move a barrier by several tenths of an eV. It has doubts on spin, carriers that may spill into the film in r²SCAN+rVV10 and a barrier that electrons in the film probably pin.", "r²SCAN+rVV10": -0.21, "PBEsol": -0.25, "LDA": -0.25, "RPBE": -0.22}], "agreement": {"margin": 0.03, "all methods": {"on_each_member's_sign": {"agree": 2, "disagree": 0, "too_close_to_tell": 1}, "on_each_pair's_order": {"agree": 1, "disagree": 0, "too_close_to_tell": 2}}, "PBEsol against r²SCAN+rVV10": {"on_each_member's_sign": {"agree": 2, "disagree": 0, "too_close_to_tell": 1}, "on_each_pair's_order": {"agree": 3, "disagree": 0}, "mean_difference": -0.05, "mean_absolute_difference_as_percent_of_the_mean_size": 46.9, "mean_absolute_difference_in_changes_between_members_as_percent_of_their_mean_size": 20.8}, "LDA against r²SCAN+rVV10": {"on_each_member's_sign": {"agree": 2, "disagree": 0, "too_close_to_tell": 1}, "on_each_pair's_order": {"agree": 2, "disagree": 0, "too_close_to_tell": 1}, "mean_difference": -0.0767, "mean_absolute_difference_as_percent_of_the_mean_size": 71.9, "mean_absolute_difference_in_changes_between_members_as_percent_of_their_mean_size": 54.2}, "RPBE against r²SCAN+rVV10": {"on_each_member's_sign": {"agree": 2, "disagree": 0, "too_close_to_tell": 1}, "on_each_pair's_order": {"agree": 2, "disagree": 0, "too_close_to_tell": 1}, "mean_difference": -0.01, "mean_absolute_difference_as_percent_of_the_mean_size": 34.4, "mean_absolute_difference_in_changes_between_members_as_percent_of_their_mean_size": 41.7}}}, {"quantity": "the energy of the change, with the film polarised upwards, in eV for each atom or OH added, removed or replaced, against the gases' molecules", "methods_and_checks": ["Each is a shorted, periodic stack at 0 K, relaxed in r²SCAN+rVV10 in VASP from one domain, with interfaces that the learned potential PET-MAD proposed. The other methods are single points on that structure. The electrodes are strained onto the film, by amounts and in cells that can differ between members. An alloy is one ordered arrangement. A stack with an electrode of pure Fe, Co or Ni has collinear spin, and any other has no spin, even if it's magnetic. These energies have no measured values to be checked against. Faces of nearly the same energy can have very different barriers, and the search can miss a lower one. Between HfO₂, Hf₀.₅Zr₀.₅O₂ and ZrO₂ on one electrode, beyond the usual shift between those films, 30% of the barriers differed by over 0.25 eV (14% of their mean), and the worst by 2.5 eV, which can reverse the change on switching. So such a difference may come from the face that was found, and not from the film or electrode."], "members": [{"member": "HfO₂", "note": "Its cell has 79 Å², with an electrode strained by up to 1%. The film is reconstructed at the face that the polarisation points towards, which can move a barrier by several tenths of an eV. It has doubts on the k-mesh, spin and a barrier that electrons in the film probably pin.", "r²SCAN+rVV10": -4.04, "PBEsol": -3.82, "LDA": -4.33, "RPBE": -3.02}, {"member": "Hf₀.₅Zr₀.₅O₂", "note": "Its cell has 79 Å², with an electrode strained by up to 1%. The film is reconstructed at the face that the polarisation points towards, which can move a barrier by several tenths of an eV. It has doubts on the k-mesh, spin, carriers that may spill into the film in r²SCAN+rVV10 and a barrier that electrons in the film probably pin.", "r²SCAN+rVV10": -3.8, "PBEsol": -3.51, "LDA": -3.88, "RPBE": -2.97}, {"member": "ZrO₂", "note": "Its cell has 80 Å², with an electrode strained by up to 2%. The film is reconstructed at the face that the polarisation points towards, which can move a barrier by several tenths of an eV. It has doubts on spin, carriers that may spill into the film in r²SCAN+rVV10 and a barrier that electrons in the film probably pin.", "r²SCAN+rVV10": -4.14, "PBEsol": -3.84, "LDA": -4.22, "RPBE": -3.24}], "agreement": {"margin": 0.05, "all methods": {"on_each_member's_sign": {"agree": 3, "disagree": 0}, "on_each_pair's_order": {"agree": 1, "disagree": 1, "too_close_to_tell": 1}}, "PBEsol against r²SCAN+rVV10": {"on_each_member's_sign": {"agree": 3, "disagree": 0}, "on_each_pair's_order": {"agree": 2, "disagree": 0, "too_close_to_tell": 1}, "mean_difference": 0.27, "mean_absolute_difference_as_percent_of_the_mean_size": 6.8, "mean_absolute_difference_in_changes_between_members_as_percent_of_their_mean_size": 23.5}, "LDA against r²SCAN+rVV10": {"on_each_member's_sign": {"agree": 3, "disagree": 0}, "on_each_pair's_order": {"agree": 2, "disagree": 1}, "mean_difference": -0.15, "mean_absolute_difference_as_percent_of_the_mean_size": 3.8, "mean_absolute_difference_in_changes_between_members_as_percent_of_their_mean_size": 61.8}, "RPBE against r²SCAN+rVV10": {"on_each_member's_sign": {"agree": 3, "disagree": 0}, "on_each_pair's_order": {"agree": 2, "disagree": 0, "too_close_to_tell": 1}, "mean_difference": 0.917, "mean_absolute_difference_as_percent_of_the_mean_size": 23.0, "mean_absolute_difference_in_changes_between_members_as_percent_of_their_mean_size": 55.9}}}, {"quantity": "the energy of the change, with the film polarised downwards, in eV for each atom or OH added, removed or replaced, against the gases' molecules", "methods_and_checks": ["Each is a shorted, periodic stack at 0 K, relaxed in r²SCAN+rVV10 in VASP from one domain, with interfaces that the learned potential PET-MAD proposed. The other methods are single points on that structure. The electrodes are strained onto the film, by amounts and in cells that can differ between members. An alloy is one ordered arrangement. A stack with an electrode of pure Fe, Co or Ni has collinear spin, and any other has no spin, even if it's magnetic. These energies have no measured values to be checked against. Faces of nearly the same energy can have very different barriers, and the search can miss a lower one. Between HfO₂, Hf₀.₅Zr₀.₅O₂ and ZrO₂ on one electrode, beyond the usual shift between those films, 30% of the barriers differed by over 0.25 eV (14% of their mean), and the worst by 2.5 eV, which can reverse the change on switching. So such a difference may come from the face that was found, and not from the film or electrode."], "members": [{"member": "HfO₂", "note": "Its cell has 79 Å², with an electrode strained by up to 1%. The film is reconstructed at the face that the polarisation points towards, which can move a barrier by several tenths of an eV. It has doubts on the k-mesh, spin and a barrier that electrons in the film probably pin.", "r²SCAN+rVV10": -3.91, "PBEsol": -3.55, "LDA": -3.93, "RPBE": -2.96}, {"member": "Hf₀.₅Zr₀.₅O₂", "note": "Its cell has 79 Å², with an electrode strained by up to 1%. The film is reconstructed at the face that the polarisation points towards, which can move a barrier by several tenths of an eV. It has doubts on the k-mesh, spin, carriers that may spill into the film in r²SCAN+rVV10 and a barrier that electrons in the film probably pin.", "r²SCAN+rVV10": -3.85, "PBEsol": -3.5, "LDA": -3.88, "RPBE": -2.92}, {"member": "ZrO₂", "note": "Its cell has 80 Å², with an electrode strained by up to 2%. The film is reconstructed at the face that the polarisation points towards, which can move a barrier by several tenths of an eV. It has doubts on spin, carriers that may spill into the film in r²SCAN+rVV10 and a barrier that electrons in the film probably pin.", "r²SCAN+rVV10": -3.79, "PBEsol": -3.44, "LDA": -3.81, "RPBE": -2.87}], "agreement": {"margin": 0.05, "all methods": {"on_each_member's_sign": {"agree": 3, "disagree": 0}, "on_each_pair's_order": {"agree": 1, "disagree": 0, "too_close_to_tell": 2}}, "PBEsol against r²SCAN+rVV10": {"on_each_member's_sign": {"agree": 3, "disagree": 0}, "on_each_pair's_order": {"agree": 2, "disagree": 0, "too_close_to_tell": 1}, "mean_difference": 0.353, "mean_absolute_difference_as_percent_of_the_mean_size": 9.2, "mean_absolute_difference_in_changes_between_members_as_percent_of_their_mean_size": 8.3}, "LDA against r²SCAN+rVV10": {"on_each_member's_sign": {"agree": 3, "disagree": 0}, "on_each_pair's_order": {"agree": 2, "disagree": 0, "too_close_to_tell": 1}, "mean_difference": -0.0233, "mean_absolute_difference_as_percent_of_the_mean_size": 0.6, "mean_absolute_difference_in_changes_between_members_as_percent_of_their_mean_size": 8.3}, "RPBE against r²SCAN+rVV10": {"on_each_member's_sign": {"agree": 3, "disagree": 0}, "on_each_pair's_order": {"agree": 1, "disagree": 0, "too_close_to_tell": 2}, "mean_difference": 0.933, "mean_absolute_difference_as_percent_of_the_mean_size": 24.2, "mean_absolute_difference_in_changes_between_members_as_percent_of_their_mean_size": 25.0}}}]}